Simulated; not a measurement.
{"formula": "Eu(SH)Br", "space_group": "P6_3mc", "property": "electric field gradients and quadrupole couplings", "method": {"name": "r²SCAN+rVV10", "program": "dft", "known_error": "In our tests on 74 crystals, none a known magnet or with a U, 83 quadrupole couplings lay typically 10% from the measured ones, but small ones can be far off, and in four salts with nearly degenerate d orbitals Fe's Mössbauer splittings were mostly 1.6 to 3 times too large."}, "notes": ["The gradients are for atoms at rest. Vzz is the tensor's principal value of largest size. A coupling is the size of eQVzz/h, for the isotope's tabulated quadrupole moment Q (Stone, IAEA, INDC(NDS)-0833, 2021).", "Spin–orbit coupling is left out, which can move the gradients at and beside Eu. In our tests it moved some heavy elements' by next to nothing, and Bi's in Bi₂Se₃ by over half.", "We haven't compared a gradient at Eu with measurement, so the known error doesn't cover it.", "The gradients are those of the magnetic state, whose order, uneven filling of the orbitals or slight distortion can give a site a gradient or an asymmetry that the structure's symmetry forbids. Where it makes a site's atoms differ, the largest is given. An NQR line leaves out the hyperfine field of that order, which would split it.", "Our tests had no ²H.", "The remaining notes are on the crystal's structure and ground state.", "r²SCAN can make the volume of a compound of divalent Eu 5% too small.", "r²SCAN puts europium's filled 4f states too high, so the real gap may be much wider than r²SCAN's.", "r²SCAN+rVV10 can choose the wrong magnetic order, or give one to a crystal that really has none."], "caution": "The crystal's structure or ground state is in some doubt; see the notes after the results.", "values": {"sites": {"Eu": {"Vzz_1e21_V_per_m2": 10.0, "asymmetry": 0.0, "isotope": "151Eu", "quadrupole_coupling_size_MHz": 219, "highest_NQR_line_MHz": 65.6}, "H": {"Vzz_1e21_V_per_m2": 2.25, "asymmetry": 0.0, "isotope": "2H", "quadrupole_coupling_size_MHz": 0.155, "highest_NQR_line_MHz": 0.116}, "S": {"Vzz_1e21_V_per_m2": 16.3, "asymmetry": 0.0, "isotope": "33S", "quadrupole_coupling_size_MHz": 27.3, "highest_NQR_line_MHz": 13.6}, "Br": {"Vzz_1e21_V_per_m2": -3.62, "asymmetry": 0.0, "Vzz_axis": "along c", "isotope": "79Br", "quadrupole_coupling_size_MHz": 27.0, "highest_NQR_line_MHz": 13.5}}}, "structure": {"cell": {"a": 4.569, "c": 11.417}, "sites": [["Eu", "2b", "1/3", "2/3", 0], ["H", "2a", 0, 0, 0.2201], ["S", "2a", 0, 0, 0.1025], ["Br", "2b", "1/3", "2/3", 0.3534]], "relaxed_in": "r²SCAN+rVV10", "starting_structure": "a calculated one, made by putting other elements into a structure from the Materials Project or the Crystallography Open Database and relaxing it with the learned potential PET-OMat"}, "ground_state": {"method": "r²SCAN+rVV10", "program": "dft", "energy_above_hull_meV_per_atom": 76, "magnetic_order": "ferromagnetic", "kind_of_order_is_decided_in_this_method": false}, "notes_on_the_results": {"notes": ["By Löwdin's projections, Br's p orbital along the axis of Vzz holds 1.83 electrons, and the two across it 1.81 each on average. These counts move charge from anions to cations, so they compare only between sites with like neighbours, and to about 0.03 electron. In our tests an imbalance of under 0.2 electron followed the gradient poorly.", "The remaining notes are on the crystal's structure and ground state.", "The magnetic order is undecided, since the lowest states are too close to rank with confidence.", "The gap depends on the order: in r²SCAN+rVV10 and on the same k-points, another state, with opposed spins and no net moment, has a gap that is 0.10 eV wider."]}, "run_times": {"this_property": ["r²SCAN+rVV10 single point with electric field gradients (8 atoms, 256 k-points, spin-polarised): 61 s on 4 vCPUs (Intel Xeon).", "r²SCAN+rVV10 single point (8 atoms, 256 k-points, spin-polarised): 60 s on 4 vCPUs (Intel Xeon).", "Together these used 8.1 vCPU-minutes."]}}